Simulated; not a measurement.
{"formula": "BeSiAs2", "space_group": "I-42d", "property": "Raman spectrum", "method": {"name": "harmonic modes at Γ, from force constants, Born charges and Raman tensors by perturbation theory in r²SCAN, with Placzek's formula for a powder's areas at 532 nm and 300 K, off resonance", "program": "The DFT code, with our own scripts for the modes, their symmetries and their areas", "known_error": "In our tests on 40 insulators, half of 110 measured Raman lines were met within 1.4%, and nine in ten within 7%; the line of largest area was the one that is measured strongest in 8 of 10 crystals (whose spectra we took from memory), and no efficiency was set against a measured one."}, "notes": ["Strongest means of largest area. Widths aren't calculated, and a narrow line may stand taller.", "Polar modes are given at their transverse frequencies, with only the Raman area that is scattered within about 15 cm⁻¹ of those. Their longitudinal and oblique waves scatter at other frequencies, and are left out of the lines, the total and the shares.", "Stability away from Γ wasn't calculated.", "The remaining notes are on the crystal's structure and ground state.", "The gap in r²SCAN is typically 20 to 30% too narrow, by our tests."], "caution": "Some of these results are doubtful; see the notes after them.", "values": {"lines_allowed_by_symmetry": 13, "strongest_line_cm-1": 518, "strongest_line_percent_of_area": 28, "strongest_line_efficiency_1e-9_per_cm_per_sr": 2200, "total_efficiency_1e-9_per_cm_per_sr": 7800, "lines": [{"frequency_cm-1": 129, "symmetry": "E", "area_percent_of_strongest": 3, "kinetic_energy_and_motion": "As 84%"}, {"frequency_cm-1": 162, "symmetry": "E", "area_percent_of_strongest": 63, "kinetic_energy_and_motion": "As 90%"}, {"frequency_cm-1": 172, "symmetry": "B2", "area_percent_of_strongest": 28, "kinetic_energy_and_motion": "As 83%"}, {"frequency_cm-1": 174, "symmetry": "B1", "area_percent_of_strongest": 12, "kinetic_energy_and_motion": "As 83%"}, {"frequency_cm-1": 207, "symmetry": "A1", "area_percent_of_strongest": 81, "kinetic_energy_and_motion": "As 100%"}, {"frequency_cm-1": 382, "symmetry": "B2", "area_percent_of_strongest": 19, "kinetic_energy_and_motion": "Si 71%, As 26%; stretches Si–As"}, {"frequency_cm-1": 389, "symmetry": "E", "area_percent_of_strongest": 3, "kinetic_energy_and_motion": "Si 81%, As 18%; stretches Si–As"}, {"frequency_cm-1": 395, "symmetry": "B1", "area_percent_of_strongest": "<1", "kinetic_energy_and_motion": "Si 78%, As 16%; stretches Si–As"}, {"frequency_cm-1": 408, "symmetry": "E", "area_percent_of_strongest": "<1", "kinetic_energy_and_motion": "Si 82%, As 15%; stretches Si–As"}, {"frequency_cm-1": 490, "symmetry": "E", "area_percent_of_strongest": 11, "kinetic_energy_and_motion": "Be 94%; stretches Be–As"}, {"frequency_cm-1": 518, "symmetry": "E", "area_percent_of_strongest": 100, "kinetic_energy_and_motion": "Be 91%; stretches Be–As"}, {"frequency_cm-1": 530, "symmetry": "B2", "area_percent_of_strongest": 33, "kinetic_energy_and_motion": "Be 87%; stretches Be–As"}, {"frequency_cm-1": 555, "symmetry": "B1", "area_percent_of_strongest": "<1", "kinetic_energy_and_motion": "Be 89%; stretches Be–As"}], "optical_modes_by_where_symmetry_allows_them": {"Raman": "A1 + 3B1", "Raman and infrared": "3B2 + 6E", "neither Raman nor infrared": "2A2"}, "mean_electronic_permittivity": 9.64}, "structure": {"cell": {"a": 5.334, "c": 10.645}, "sites": [["Be", "4a", 0, 0, 0], ["Si", "4b", 0, 0, 0.5], ["As", "8d", 0.2331, 0.25, 0.125]], "relaxed_in": "r²SCAN", "starting_structure": "a calculated one from the Materials Project"}, "ground_state": {"method": "r²SCAN", "program": "dft", "energy_above_hull_meV_per_atom": 0, "magnetic_order": "none"}, "notes_on_the_results": {"notes": ["The line at 207 cm⁻¹ is 81% as strong as the strongest, so a small error could make them change places.", "With a least direct gap of only 1.34 eV in r²SCAN, the Raman strengths are rough, and in our test a gap of 1.2 eV gave ZnO the wrong strongest line. They grow fast as a gap narrows, so any error in the gap shows in them, and a laser of 2.33 eV that is near the real gap, or above it, gives other strengths, by resonance."]}, "run_times": {"this_property": ["r²SCAN DFPT Γ-point phonons, permittivity and Born charges with their ground state (8 atoms, 147 k-points, 960-point k-mesh for the field's response in a reduced basis): 5.3 min on 16 vCPUs (Intel Xeon).", "r²SCAN DFPT Raman tensors and χ⁽²⁾ with their ground state (8 atoms, 5×5×5 k-mesh, 640-point non-uniform k-mesh for the field's response in a reduced basis): 25 min on 16 vCPUs (AMD EPYC).", "Together these used 8.2 vCPU-hours."]}}